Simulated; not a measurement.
{"formula": "WIr", "space_group": "P4/mmm", "property": "plasma frequency and Fermi velocity", "method": {"name": "r²SCAN", "program": "The DFT code and BoltzTraP2 26.3.1", "known_error": "In our tests on 28 metals, its plasma frequencies missed the measured ones by 13% in the median and were mostly too high, most of all in the magnets Fe and FeSn, at 1.7 and 2.6 times the measured."}, "notes": ["BoltzTraP2 interpolated the bands from 581 irreducible k-points. The sums over the Fermi surface are at 300 K, without spin–orbit coupling. The plasma frequency is Drude's, unscreened. All electrons are taken to have one mean free path λ, which isn't calculated. Correlations that make electrons heavier are left out."], "values": {"plasma_frequency_eV": 7.34, "rms_fermi_velocity_1e5_m_per_s": 8.83, "resistivity_times_mean_free_path_1e-16_ohm_m2": 8.32, "lowest_plasma_frequency_eV": 6.74, "highest_plasma_frequency_eV": 7.62, "resistivity_times_mean_free_path_along_best_axis_1e-16_ohm_m2": 7.61, "resistivity_times_mean_free_path_along_worst_axis_1e-16_ohm_m2": 10.2}, "structure": {"cell": {"a": 2.759, "c": 3.909}, "sites": [["W", "1a", 0, 0, 0], ["Ir", "1d", 0.5, 0.5, 0.5]], "relaxed_in": "r²SCAN", "starting_structure": "a calculated one from the Alexandria database"}, "ground_state": {"method": "r²SCAN", "program": "dft", "energy_above_hull_meV_per_atom": 6, "magnetic_order": "none"}, "notes_on_the_results": {"notes": ["The plasma frequency is 7.62 eV in the ab plane and 6.74 along c, with a root mean square of 7.34. On their own k-mesh, these sums have 0.39 states per eV and atom at the Fermi level.", "The resistivity times λ is 7.61 × 10⁻¹⁶ Ω m² in the ab plane and 10.2 along c, with a harmonic mean of 8.32.", "The remaining notes are on the crystal's structure and ground state.", "The crystal lies 6 meV per atom above another structure of this formula, a measured one (COD 1523681) in space group Pmma."]}, "run_times": {"this_property": ["r²SCAN single point with band energies, 3 runs (2 atoms, 1,372 k-points): from 7 s (bands at 224 k-points) to 9 s (bands at 320 k-points) on 4 vCPUs (AMD EPYC), summing to 25 s.", "BoltzTraP2, band interpolation and Boltzmann transport, 2 runs (2 atoms, 5 bands): 7 s (224 irreducible k-points) and 8 s (581 irreducible k-points) on 4 vCPUs (AMD EPYC).", "Together these used 2.7 vCPU-minutes."]}}